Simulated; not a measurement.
{"formula": "Co2Ga5", "space_group": "P6_3/mmc", "property": "plasma frequency and Fermi velocity", "method": {"name": "r²SCAN", "program": "The DFT code and BoltzTraP2 26.3.1", "known_error": "In our tests on 28 metals, its plasma frequencies missed the measured ones by 13% in the median and were mostly too high, most of all in the magnets Fe and FeSn, at 1.7 and 2.6 times the measured."}, "notes": ["BoltzTraP2 interpolated the bands from 297 irreducible k-points. The sums over the Fermi surface are at 300 K, without spin–orbit coupling. The plasma frequency is Drude's, unscreened. All electrons are taken to have one mean free path λ, which isn't calculated. Correlations that make electrons heavier are left out.", "The remaining notes are on the crystal's structure and ground state.", "r²SCAN puts the magnetic metals Cr, Fe and Co too low in energy beside many of their compounds, so one that has been made can seem unstable, most of all where that element is among its competing phases."], "values": {"plasma_frequency_eV": 2.2, "rms_fermi_velocity_1e5_m_per_s": 4.63, "resistivity_times_mean_free_path_1e-16_ohm_m2": 49.4, "lowest_plasma_frequency_eV": 1.75, "highest_plasma_frequency_eV": 2.39, "resistivity_times_mean_free_path_along_best_axis_1e-16_ohm_m2": 43.9, "resistivity_times_mean_free_path_along_worst_axis_1e-16_ohm_m2": 66.1}, "structure": {"cell": {"a": 7.651, "c": 7.586}, "sites": [["Co", "2c", "1/3", "2/3", 0.25], ["Co", "6h", 0.8698, 0.7396, 0.25], ["Ga", "2a", 0, 0, 0], ["Ga", "6h", 0.5316, 0.0632, 0.25], ["Ga", "12k", 0.1948, 0.3896, 0.0576]], "relaxed_in": "r²SCAN", "starting_structure": "a guess, made by putting other elements into another crystal's structure, and relaxing or resizing it with learned potentials"}, "ground_state": {"method": "r²SCAN", "program": "dft", "energy_above_hull_meV_per_atom": 65, "magnetic_order": "none"}, "notes_on_the_results": {"notes": ["The plasma frequency is 2.39 eV in the ab plane and 1.75 along c, with a root mean square of 2.20. On their own k-mesh, these sums have 0.12 states per eV and atom at the Fermi level.", "The resistivity times λ is 43.9 × 10⁻¹⁶ Ω m² in the ab plane and 66.1 along c, with a harmonic mean of 49.4."]}, "run_times": {"this_property": ["r²SCAN single point with band energies, 7 runs (28 atoms, 150 k-points): from 22 s (bands at 28 k-points) to 2.3 min (bands at 297 k-points) on 16 vCPUs (Intel Xeon), summing to 10 min.", "BoltzTraP2, band interpolation and Boltzmann transport, 4 runs (28 atoms, 8 bands): from 3 s (28 irreducible k-points) to 4 s (133 irreducible k-points) on 4 vCPUs (AMD EPYC), summing to 14 s.", "Together these used 2.8 vCPU-hours."]}}